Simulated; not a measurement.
{"material": "amorphous Zr₀.₆Si₀.₄O₂ on monolayer WSe₂", "family": "amorphous insulators on monolayer channels", "design": {"channel": "WSe2", "host": "Zr", "guest": "Si", "share": 0.4, "nitrogen": 0}, "what": "one cell of amorphous Zr₀.₆Si₀.₄O₂", "formula": "Zr21O70Si14", "method": "Quenched from the melt with the learned potential PET-MAD, which also gave the vibrations, and relaxed with its cell in r²SCAN (our DFT code). The gap with vibrations is from one snapshot, so its difference from the gap at rest is noisy. A gap is at Γ. It passes over one filled level for every 20 anions, and up to as many empty ones that are spread over fewer than ten atoms. The optical permittivity is from r²SCAN in VASP.", "check_against_measurements": {"summary": "This method failed its check, against 20 barriers for holes by photoemission on MoS₂ and WS₂ of one or more layers. A change of insulator was 1.31 eV off (root mean square), where 0.5 was allowed and predicting no change gives 1.28. The values were 1.0 eV off, and the worst, one each of TiO₂ and ZnO, 2.5 eV. Three changes of channel on silica were 0.95 eV off, against 0.57. Six conduction edges by internal photoemission were from 0.4 eV too low to 1.4 eV too high. These figures are from before hydrogen was tethered to the anions in the melt. The channel's gap, which the barrier for electrons subtracts, is unchecked, as are the density, the permittivity and the bonds.", "properties": {}}, "caveats": ["By our own rule, a cell is partly crystallised if its cations' strongest Bragg peak is over half a perfect crystal's. Glassy ones have 0.15 to 0.4 of it, and some lie between.", "The hybrid's gaps of these glasses can miss those of real films by about 2 eV either way. Silica's is 9.9 eV against a measured 8.9 (Afanas'ev and Stesmans, 2000)."], "quench_ps": 13.8, "partly_crystallised": false, "density_g_cm3": 3.734, "optical_permittivity_zz": 3.221, "gap_ev": {"r2scan": 4.438, "hse06": 5.555, "dielectric_dependent_pbe0": 6.921, "dielectric_dependent_pbe0_with_vibrations": 6.838}, "cations": {"Si": {"anions_around": 4.0, "median_bond_angstrom": 1.623}, "Zr": {"anions_around": 6.0, "median_bond_angstrom": 2.112}}, "largest_force_left_ev_angstrom": 0.045, "structure_from_learned_potential": {"lattice_angstrom": [[11.593, 0.0, 0.0], [0.0, 11.593, 0.0], [0.0, 0.0, 11.593]], "sites_fractional": [["Si", 0.7999, 0.7415, 0.9022], ["O", 0.6613, 0.0625, 0.7415], ["O", 0.4703, 0.3164, 0.8787], ["Si", 0.6002, 0.7644, 0.6164], ["O", 0.4321, 0.9256, 0.4097], ["O", 0.803, 0.4672, 0.5743], ["O", 0.2818, 0.5355, 0.9447], ["O", 0.079, 0.1376, 0.641], ["O", 0.9155, 0.6261, 0.2065], ["O", 0.1853, 0.7729, 0.1609], ["O", 0.4134, 0.9808, 0.8155], ["O", 0.9975, 0.8923, 0.1711], ["O", 0.8426, 0.3744, 0.2949], ["O", 0.3568, 0.7257, 0.3434], ["Zr", 0.1052, 0.2838, 0.7282], ["Si", 0.4024, 0.7953, 0.4543], ["Zr", 0.0463, 0.6452, 0.7482], ["O", 0.9149, 0.3211, 0.7056], ["Si", 0.8292, 0.3318, 0.5968], ["Zr", 0.5932, 0.2452, 0.7882], ["O", 0.2311, 0.6865, 0.7623], ["Si", 0.0101, 0.2016, 0.1626], ["Zr", 0.7245, 0.1683, 0.0529], ["O", 0.3513, 0.6117, 0.1444], ["O", 0.2255, 0.2063, 0.8181], ["O", 0.5715, 0.2907, 0.4133], ["O", 0.7418, 0.851, 0.8318], ["Zr", 0.2667, 0.0562, 0.8902], ["O", 0.8747, 0.7896, 0.0144], ["O", 0.0276, 0.4188, 0.4108], ["O", 0.6736, 0.6475, 0.6387], ["O", 0.5881, 0.2483, 0.1439], ["Zr", 0.718, 0.0309, 0.5757], ["Si", 0.0262, 0.7121, 0.4904], ["O", 0.7051, 0.2605, 0.605], ["Zr", 0.8292, 0.9398, 0.1401], ["O", 0.2224, 0.0066, 0.3296], ["O", 0.5792, 0.4522, 0.5704], ["O", 0.353, 0.119, 0.0228], ["Zr", 0.3417, 0.8328, 0.732], ["Si", 0.1258, 0.47, 0.496], ["O", 0.1109, 0.722, 0.3824], ["Si", 0.2433, 0.6655, 0.9019], ["Zr", 0.8594, 0.4568, 0.1464], ["Zr", 0.7875, 0.6805, 0.3139], ["Zr", 0.1637, 0.9632, 0.1644], ["O", 0.4966, 0.2489, 0.6393], ["Zr", 0.8352, 0.0187, 0.8272], ["O", 0.1215, 0.1289, 0.1305], ["O", 0.1609, 0.3841, 0.597], ["Zr", 0.5778, 0.9493, 0.8745], ["Zr", 0.4104, 0.7884, 0.1051], ["Si", 0.5766, 0.3143, 0.5477], ["Zr", 0.4498, 0.2508, 0.0319], ["O", 0.9307, 0.5004, 0.983], ["O", 0.033, 0.3072, 0.897], ["O", 0.519, 0.885, 0.0107], ["O", 0.7527, 0.9939, 0.9874], ["O", 0.6823, 0.0791, 0.4236], ["O", 0.5835, 0.1341, 0.9389], ["O", 0.6882, 0.5869, 0.4168], ["O", 0.5155, 0.7346, 0.5088], ["O", 0.7048, 0.0639, 0.1945], ["O", 0.224, 0.5155, 0.41], ["O", 0.6964, 0.6595, 0.953], ["O", 0.8737, 0.0126, 0.6464], ["O", 0.3423, 0.7559, 0.9354], ["O", 0.4308, 0.1148, 0.2948], ["Zr", 0.0537, 0.9755, 0.6687], ["O", 0.3591, 0.9287, 0.1885], ["O", 0.3187, 0.8115, 0.5663], ["O", 0.524, 0.808, 0.7285], ["O", 0.7814, 0.339, 0.042], ["O", 0.0612, 0.5871, 0.5629], ["O", 0.7603, 0.8336, 0.2511], ["O", 0.8956, 0.7112, 0.4443], ["O", 0.1063, 0.6826, 0.9353], ["O", 0.193, 0.9465, 0.9964], ["O", 0.0393, 0.7964, 0.6051], ["O", 0.8985, 0.1277, 0.1149], ["O", 0.3484, 0.3845, 0.0897], ["O", 0.1166, 0.5583, 0.1358], ["O", 0.2102, 0.9428, 0.7426], ["Si", 0.3592, 0.9978, 0.3137], ["Zr", 0.8559, 0.3563, 0.8792], ["O", 0.8882, 0.2635, 0.4909], ["O", 0.815, 0.1823, 0.8831], ["O", 0.0853, 0.4938, 0.8023], ["O", 0.8917, 0.6796, 0.8136], ["Si", 0.9418, 0.3158, 0.3736], ["O", 0.0142, 0.3388, 0.1214], ["Zr", 0.5924, 0.1601, 0.3022], ["Si", 0.6218, 0.6143, 0.0655], ["Zr", 0.0293, 0.7176, 0.1012], ["Si", 0.6847, 0.5413, 0.5471], ["O", 0.9973, 0.9756, 0.8293], ["O", 0.7027, 0.3758, 0.8083], ["O", 0.6806, 0.8687, 0.5737], ["O", 0.5163, 0.5313, 0.0154], ["Si", 0.381, 0.5123, 0.0515], ["O", 0.0, 0.2109, 0.3038], ["O", 0.7106, 0.5536, 0.1561], ["Zr", 0.2236, 0.6313, 0.2813], ["Zr", 0.0941, 0.4462, 0.9883], ["O", 0.5608, 0.713, 0.1416]]}, "structure_after_r2scan": {"lattice_angstrom": [[11.716, 0.294, -0.04], [0.294, 11.274, -0.327], [-0.04, -0.327, 11.563]], "sites_fractional": [["Si", 0.7969, 0.7313, 0.8959], ["O", 0.6539, 0.0632, 0.7353], ["O", 0.4684, 0.3304, 0.8762], ["Si", 0.5963, 0.7733, 0.6253], ["O", 0.4087, 0.9356, 0.4412], ["O", 0.8048, 0.4652, 0.5471], ["O", 0.2938, 0.5312, 0.9403], ["O", 0.0941, 0.1231, 0.6617], ["O", 0.9238, 0.6241, 0.2136], ["O", 0.161, 0.7622, 0.1823], ["O", 0.396, 0.9992, 0.8341], ["O", 0.9959, 0.8997, 0.155], ["O", 0.854, 0.3586, 0.2793], ["O", 0.342, 0.7186, 0.3753], ["Zr", 0.1011, 0.2853, 0.7307], ["Si", 0.3838, 0.8029, 0.4812], ["Zr", 0.0518, 0.6325, 0.7478], ["O", 0.9171, 0.3314, 0.6913], ["Si", 0.8371, 0.3294, 0.5773], ["Zr", 0.598, 0.2586, 0.7872], ["O", 0.2297, 0.6739, 0.7529], ["Si", 0.0129, 0.1846, 0.1336], ["Zr", 0.7239, 0.1835, 0.0503], ["O", 0.353, 0.6391, 0.1389], ["O", 0.2066, 0.2497, 0.878], ["O", 0.577, 0.2969, 0.4062], ["O", 0.7389, 0.8442, 0.8292], ["Zr", 0.2446, 0.0724, 0.9336], ["O", 0.8674, 0.779, 0.0127], ["O", 0.0404, 0.3917, 0.3941], ["O", 0.6768, 0.6543, 0.6414], ["O", 0.5846, 0.257, 0.1454], ["Zr", 0.7193, 0.0328, 0.5709], ["Si", 0.0211, 0.7002, 0.496], ["O", 0.717, 0.259, 0.5897], ["Zr", 0.8298, 0.9403, 0.1303], ["O", 0.2169, 0.0291, 0.3301], ["O", 0.5848, 0.4627, 0.5646], ["O", 0.3562, 0.1336, 0.041], ["Zr", 0.3371, 0.843, 0.7546], ["Si", 0.1295, 0.4495, 0.4865], ["O", 0.1083, 0.7144, 0.3943], ["Si", 0.2491, 0.6578, 0.891], ["Zr", 0.8738, 0.4576, 0.1439], ["Zr", 0.7855, 0.6893, 0.3129], ["Zr", 0.1655, 0.9461, 0.1789], ["O", 0.5111, 0.2562, 0.6322], ["Zr", 0.8228, 0.0196, 0.8256], ["O", 0.1219, 0.1034, 0.0843], ["O", 0.1597, 0.3647, 0.5897], ["Zr", 0.569, 0.9652, 0.8727], ["Zr", 0.4138, 0.8113, 0.0839], ["Si", 0.5866, 0.3204, 0.5424], ["Zr", 0.4523, 0.2646, 0.0289], ["O", 0.9432, 0.5019, 0.9869], ["O", 0.003, 0.2949, 0.8841], ["O", 0.5209, 0.9173, 0.0177], ["O", 0.7439, 0.0015, 0.982], ["O", 0.6716, 0.0674, 0.4183], ["O", 0.5811, 0.1483, 0.9373], ["O", 0.6821, 0.6046, 0.4132], ["O", 0.4979, 0.7386, 0.5324], ["O", 0.7235, 0.0829, 0.1942], ["O", 0.2243, 0.4991, 0.4049], ["O", 0.7006, 0.644, 0.9436], ["O", 0.8757, 0.0107, 0.6466], ["O", 0.3541, 0.7451, 0.9151], ["O", 0.4327, 0.1065, 0.301], ["Zr", 0.052, 0.9622, 0.6877], ["O", 0.357, 0.9008, 0.2234], ["O", 0.2966, 0.8299, 0.5891], ["O", 0.5232, 0.8267, 0.7401], ["O", 0.779, 0.3552, 0.0343], ["O", 0.0556, 0.5688, 0.5576], ["O", 0.767, 0.8444, 0.25], ["O", 0.8924, 0.711, 0.4491], ["O", 0.1151, 0.6908, 0.93], ["O", 0.2528, 0.9216, 0.0304], ["O", 0.0358, 0.7822, 0.6191], ["O", 0.8995, 0.1266, 0.0808], ["O", 0.3539, 0.4023, 0.1036], ["O", 0.1247, 0.5421, 0.1183], ["O", 0.1952, 0.9424, 0.7905], ["Si", 0.3539, 0.0013, 0.3317], ["Zr", 0.8455, 0.3749, 0.8702], ["O", 0.8995, 0.2476, 0.4735], ["O", 0.7887, 0.1964, 0.8664], ["O", 0.0969, 0.4768, 0.8061], ["O", 0.8936, 0.6611, 0.8102], ["Si", 0.9518, 0.2926, 0.3554], ["O", 0.0256, 0.325, 0.1109], ["Zr", 0.5904, 0.1568, 0.2977], ["Si", 0.6287, 0.6157, 0.0614], ["Zr", 0.0261, 0.6992, 0.0938], ["Si", 0.6863, 0.5493, 0.538], ["O", 0.9816, 0.9672, 0.8415], ["O", 0.6951, 0.3965, 0.7939], ["O", 0.6717, 0.8713, 0.5715], ["O", 0.5241, 0.5267, 0.0233], ["Si", 0.3867, 0.5252, 0.0532], ["O", 0.0076, 0.1808, 0.2758], ["O", 0.7214, 0.5666, 0.157], ["Zr", 0.229, 0.6279, 0.2894], ["Zr", 0.1105, 0.4132, 0.9807], ["O", 0.5653, 0.7298, 0.1238]]}, "run_times": ["r²SCAN and HSE06 on the channel in our DFT code, 2 runs (3 to 12 atoms): 24 to 45 s each on 16 vCPUs (AMD EPYC, Intel Xeon).", "melt, quench and vibrations of the glass with PET-MAD, 6 runs (105 atoms): 1,181 to 1,304 s each on 4 vCPUs (Intel Xeon).", "r²SCAN relaxation of the glass in our DFT code, 6 runs (105 atoms): 92 to 478 s each on 16 vCPUs (AMD EPYC, Intel Xeon).", "levels of the glass in our DFT code, once with HSE06 and twice with dielectric-dependent PBE0, 6 runs (105 atoms): 206 to 408 s each on 16 vCPUs (AMD EPYC, Intel Xeon).", "melt and quench of the film with PET-MAD, 16 runs (138 atoms): 1,453 to 2,209 s each on 4 vCPUs (AMD EPYC, Intel Xeon).", "relaxation of the sheet on the film with PET-MAD and D3, 16 runs (174 atoms): 451 to 683 s each on 4 vCPUs (AMD EPYC).", "r²SCAN+rVV10 relaxation of the stack in our DFT code, 16 runs (174 atoms): 61 to 238 s each on 16 vCPUs (AMD EPYC, Intel Xeon)."]}